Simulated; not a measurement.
{"formula": "CsTl3Cl4", "space_group": "Cmmm", "property": "refractive index and optical absorption", "method": {"name": "r²SCAN with spin–orbit coupling, by independent particles, with the shift that would give HSE06's gap without the coupling, and without excitons, local fields or phonons", "program": "dft", "known_error": "In our tests it missed 15 measured gaps of compounds of Tl, Pb or Bi by 0.4 eV on average, mostly too low, and eight refractive indices were 4% too high."}, "notes": ["Each transition is smeared by 0.1 eV, which limits how well an onset is placed.", "In our tests on five halides of Tl or Pb, HSE06's gap with the coupling was 0.4 to 1.0 eV narrower than the measured one.", "The remaining notes are on the crystal's structure and ground state.", "Without spin–orbit coupling, the gap in r²SCAN+rVV10 of a halide of Tl or Pb is typically about 10% too narrow.", "With spin–orbit coupling a gap in r²SCAN+rVV10 is usually too narrow, so it needn't be nearer the real one than the gap without."], "structure": {"cell": {"a": 9.188, "b": 13.001, "c": 4.603}, "sites": [["Cs", "2a", 0, 0, 0], ["Tl", "2b", 0.5, 0, 0], ["Tl", "4f", 0.25, 0.25, 0.5], ["Cl", "4h", 0.2645, 0, 0.5], ["Cl", "4i", 0, 0.2567, 0]], "relaxed_in": "r²SCAN+rVV10", "starting_structure": "a calculated one from the Alexandria database"}, "values": {"refractive_index_at_long_wavelengths": 1.96, "electronic_permittivity": 3.84, "refractive_index_at_589_nm": 2.04, "refractive_index_at_589_nm_by_polarisation": {"along a": 2.03, "along b": 2.04, "along c": 2.04}, "birefringence_at_long_wavelengths": 0.005, "birefringence_at_589_nm": 0.006, "abbe_number": 16, "onset_of_direct_absorption_at_1_per_μm_eV": 3.35, "onset_above_band_gap_eV": 0.04, "onset_of_direct_absorption_at_10_per_μm_eV": 4.12, "direct_absorption_at_589_nm_per_μm": 0, "efficiency_of_an_ideal_solar_cell_0.5_μm_thick_by_direct_absorption_percent": 1.9}, "ground_state": {"method": "r²SCAN+rVV10", "program": "dft", "energy_above_hull_meV_per_atom": 51, "magnetic_order": "none"}, "notes_on_the_results": {"notes": ["Every transition is moved up by 0.47 eV, which without the coupling would make the least direct gap 3.65 eV, as in HSE06. The coupling narrows r²SCAN's least direct gap by 0.34 eV, to 2.84 eV, which the shift makes 3.31 eV. It narrows r²SCAN's band gap by 0.34 eV, and the same change turns the 3.65 eV in HSE06 into 3.31 eV.", "The polarisations' onsets lie close together: their spread, from where one reaches 1 per μm to where all do, is 0.07 eV.", "Up to 10 eV, the mean ε₂, smoothed by 0.1 eV, has peaks of 5.8 at 6.0 eV, 4.8 at 7.0 eV and 3.4 at 8.2 eV.", "Without the coupling, by the same functional and shift, absorption would reach 1 per μm at 3.71 eV, which is 0.06 eV above its band gap of 3.65 eV; the spread between polarisations would be 0.43 eV; the index at 589 nm would be 2.00; the Abbe number would be 19.5; a film's efficiency would be 0.5%."]}, "run_times": {"this_property": ["r²SCAN single point, 2 runs (8 atoms): 8 s (32 k-points) and 17 s (128 k-points) on 4 vCPUs (Intel Xeon).", "r²SCAN single point with band energies, 3 runs (8 atoms, 32 k-points): from 8 s (bands at 7 k-points) to 15 s (bands at 63 k-points) on 4 vCPUs (Intel Xeon), summing to 37 s.", "HSE06 single point (8 atoms, 16 k-points): 6 s on 16 vCPUs (AMD EPYC).", "r²SCAN+SOC single point with band energies (8 atoms, 32 k-points, with a search for the band edges over many further k-points): 7 s on 16 vCPUs (AMD EPYC).", "r²SCAN+SOC single point with independent-particle optics (8 atoms, 54 k-points, 3,456-point k-mesh for the optics, 172 bands): 14 min on 16 vCPUs (Intel Xeon).", "r²SCAN single point with independent-particle optics (8 atoms, 54 k-points, 3,456-point k-mesh for the optics, 86 bands): 40 s on 16 vCPUs (Intel Xeon).", "r²SCAN single point with independent-particle optics (8 atoms, 54 k-points, 86 bands, k·p interpolation between the k-points): 48 s on 4 vCPUs (Intel Xeon).", "Together these used 4.0 vCPU-hours."]}}